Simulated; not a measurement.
{"formula": "Ba4Hf3S10", "space_group": "I4/mmm", "property": "surface energy and band edges", "of": {"face": "(1 0 1)", "terminations": ["half a plane of Ba, with S at 0.33 Å, Ba at 0.67 Å, S at 1.02 Å, Ba at 1.32 Å and S at 1.75 Å beneath it as cut", "half a plane of Ba, with S at 0.35 Å, Ba at 0.65 Å and S at 1.08 Å beneath it as cut"]}, "method": {"name": "r²SCAN+rVV10 on a slab", "program": "dft"}, "notes": ["The cut leaves half of one plane on each side, and a face that ends in a whole plane can have very different values.", "The cut breaks 18.0 Ba–S (3.30 to 3.54 Å) and 3.4 Hf–S (2.48 Å) bonds per nm², for the two new faces together.", "The slab's two sides differ, so its energy and stress are their means, and any pair of numbers is in the order of the terminations.", "The slab is bare and stoichiometric. A learned potential (PET-OMat) chose its cut and starting positions, from which r²SCAN+rVV10 relaxed it, with its middle held.", "The values leave out spin–orbit coupling."], "caution": "Some of these results are doubtful; see the notes after them.", "values": {"mean_surface_energy_J_per_m2": null, "ionisation_energy_eV": null, "electron_affinity_eV": null}, "structure": {"cell": {"a": 4.962, "c": 35.46}, "sites": [["Ba", "4e", 0, 0, 0.2999], ["Ba", "4e", 0, 0, 0.4322], ["Hf", "2a", 0, 0, 0], ["Hf", "4e", 0, 0, 0.1425], ["S", "4c", 0, 0.5, 0], ["S", "4e", 0, 0, 0.0703], ["S", "4e", 0, 0, 0.2125], ["S", "8g", 0, 0.5, 0.1389]], "relaxed_in": "r²SCAN+rVV10", "starting_structure": "a calculated one from the Materials Project", "slab": {"atoms": 170, "thickness_A": 24.6, "surface_cell": {"a": 9.92, "b": 18.07, "gamma": 97.9}}}, "ground_state": {"method": "r²SCAN+rVV10", "program": "dft", "energy_above_hull_meV_per_atom": 10, "magnetic_order": "none"}, "notes_on_the_results": {"notes": ["More than 3.5 Å below the face, neighbouring atoms move 0.6 Å against each other as the slab relaxes, so it may no longer be a piece of this crystal. So its figures are unreliable, and none is given as a value.", "The remaining notes are on the crystal's structure and ground state.", "At its size, the gap in r²SCAN+rVV10 is typically 20 to 40% too narrow, by our tests, and can be under half the real one."], "on_the_method": {"known_error": "None applies, since it gives no value."}}, "run_times": {"this_property": ["The learned potential PET-OMat, first guess at the structure, which DFT may not use (17 atoms): 12 s on 4 vCPUs (AMD EPYC).", "The learned potential PET-OMat, screening and relaxations of candidate slabs, 4 runs: from 77 s (at most 128 atoms, 1 face) to 11 min (at most 128 atoms, 12 faces) on 16 vCPUs (AMD EPYC), summing to 22 min.", "r²SCAN+rVV10 relaxation in a fixed cell, 7 runs (cell with vacuum): from 7 s (17 atoms, 25 k-points, 5 steps) to 7.5 min (170 atoms, 6 k-points, 8 steps) on 16 vCPUs (AMD EPYC), summing to 19 min.", "r²SCAN+rVV10 single point, 3 runs (17 atoms): from 15 s (16 k-points, cell with vacuum) to 29 s (36 k-points, cell with vacuum) on 4 vCPUs, summing to 68 s.", "r²SCAN+rVV10 single point, 9 runs: from 17 s (34 atoms, 36 k-points, cell with vacuum) to 6.1 min (170 atoms, 6 k-points, cell with vacuum) on 16 vCPUs (AMD EPYC), summing to 18 min.", "r²SCAN+rVV10 single point with band energies, 2 runs (cell with vacuum): 30 s (34 atoms, 36 k-points, bands at 17 k-points) and 4.5 min (136 atoms, 6 k-points, bands at 13 k-points) on 16 vCPUs (AMD EPYC).", "r²SCAN+rVV10 single point with band energies (17 atoms, 49 k-points, bands at 1 k-point): 14 s on 4 vCPUs (AMD EPYC).", "HSE06 single point with band energies, 2 runs (17 atoms, 49 k-points, bands at 1 k-point): 60 s to 2.2 min each on 16 vCPUs.", "HSE06 single point (17 atoms, 16 k-points, cell with vacuum): 2.5 min on 16 vCPUs (AMD EPYC).", "r²SCAN+rVV10 relaxation in a fixed cell (170 atoms, 6 k-points, cell with vacuum, 7 steps): 12 min on 16 vCPUs (AMD EPYC).", "r²SCAN+rVV10 single point, 2 runs (cell with vacuum): 36 s (85 atoms, 4 k-points) and 5.0 min (170 atoms, 6 k-points) on 16 vCPUs (AMD EPYC).", "r²SCAN+rVV10 single point with band energies, 2 runs (170 atoms, 6 k-points, bands at 10 k-points, cell with vacuum): 8.3 to 12 min each on 16 vCPUs (AMD EPYC).", "HSE06 single point (85 atoms, 4 k-points, cell with vacuum): 8.4 min on 16 vCPUs (AMD EPYC).", "Together these used 31 vCPU-hours.", "These runs were for 4 cuts of its faces together."]}}